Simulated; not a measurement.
{"formula": "KNa2TlI4", "space_group": "P2/m", "property": "band gap", "method": {"name": "HSE06, without phonons or spin–orbit coupling, but for the values that name the coupling", "program": "dft", "known_error": "In our tests on ten halides of Tl or Pb, HSE06 without spin–orbit coupling missed the measured gap by 0.3 eV on average, either way."}, "notes": ["HSE06's band edges were sought on its k-mesh, at points where the ground state's bands lie at or near their edges, and where its own levels pointed to a narrower gap. So a place that symmetry doesn't fix is usually taken from those bands, and is only rough.", "The change that spin–orbit coupling makes to the gap is from HSE06 made self-consistent with it.", "In our tests on five halides of Tl or Pb, HSE06's gap with the coupling was 0.4 to 1.0 eV narrower than the measured one.", "Coordinates of k are in the reciprocal axes of the conventional cell."], "values": {"band_gap_eV": 3.91, "gap_type": "indirect", "valence_top_at": "near k = (0, 0.07, 0.5)", "conduction_bottom_at": "zone-boundary point k = (0.5, 0.5, −0.5)", "least_direct_gap_eV": 4.05, "least_direct_gap_at": "zone-boundary point k = (0, 0, 0.5)", "band_gap_with_spin_orbit_eV": 3.55, "least_direct_gap_with_spin_orbit_eV": 3.69}, "structure": {"cell": {"a": 8.118, "b": 4.686, "c": 8.334, "beta": 108.95}, "sites": [["K", "1a", 0, 0, 0], ["Na", "1f", 0, 0.5, 0.5], ["Na", "1g", 0.5, 0, 0.5], ["Tl", "1e", 0.5, 0.5, 0], ["I", "2m", 0.2408, 0, 0.7239], ["I", "2n", 0.258, 0.5, 0.2753]], "relaxed_in": "r²SCAN+rVV10", "starting_structure": "a calculated one from the Alexandria database"}, "ground_state": {"method": "r²SCAN+rVV10", "program": "dft", "energy_above_hull_meV_per_atom": 14, "band_gap_eV": 3.5, "band_gap_with_spin_orbit_eV": 3.14, "magnetic_order": "none"}, "run_times": {"this_property": ["HSE06 single point with band energies, 2 runs (8 atoms): 7 s (12 k-points, bands at 2 k-points) and 29 s (16 k-points, bands at 4 k-points) on 16 vCPUs.", "HSE06+SOC single point with band energies (8 atoms, 12 k-points, bands at 2 k-points): 27 s on 16 vCPUs (AMD EPYC).", "Together these used 17 vCPU-minutes."]}}